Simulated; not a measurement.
{"formula": "HfSiO4", "space_group": "I4_1/amd", "property": "point defect", "of": {"defect": "interstitial Mg"}, "method": {"name": "r²SCAN supercell at one k-point, searched from several starting structures in PBEsol, corrected for its size, and set against HSE06's band edges, with the energies of the states that are stable or nearly so from a larger supercell of 252 atoms", "program": "VASP 6.6.1, with our DFT code for the band edges and the permittivity, and pydefect 0.10.1 for the correction", "known_error": "This sort of defect wasn't checked systematically, but donors' levels deeper than 0.1 eV were 0.4 eV from measured ones on average, and anion vacancies' 0.6 eV; formation energies were 0.5 eV off for Schottky and Frenkel pairs, nearly all in halides, and a like calculation of neutral oxygen vacancies was 0.8 eV off; those tests had no larger supercell."}, "notes": ["Only its likeliest places were calculated, so a lower one may have been missed. Only the nearest neighbours are listed, so longer bonds may be left out. HSE06 often makes so wide a gap too narrow, by a few tenths of an eV or, in the widest, by over 2 eV, so levels may lie further from one edge or both than is given, and one just inside the true gap may be missed. The edges' error also passes into the formation energies of charged states, and of those with a shallow or localised carrier.", "The remaining notes are on the crystal's structure and ground state.", "The gap in r²SCAN is typically 20 to 30% too narrow, by our tests."], "caution": "Some of these results are doubtful; see the notes after them.", "structure": {"origin_choice": 2, "cell": {"a": 6.582, "c": 5.971}, "sites": [["Hf", "4a", 0, 0.75, 0.125], ["Si", "4b", 0, 0.25, 0.375], ["O", "16h", 0, 0.0654, 0.1949]], "relaxed_in": "r²SCAN", "starting_structure": "a measured one from the Crystallography Open Database"}, "values": {"host_band_gap_eV": 7.24, "stable_charges": [2], "further_charges_may_be_stable": true, "transition_levels": [], "formation_energy_with_fermi_level_at_valence_band_top_eV": {"+2": -5.29}, "formation_energy_with_fermi_level_in_mid_gap_eV": 1.95, "growth_for_these_energies": {"favours_the_defect": "most", "chemical_potentials_from_elements_at_0_K_eV": {"Mg": -1.48}, "in_equilibrium_with": ["elemental Si", "solid HfO₂ from the Materials Project", "solid Mg₂SiO₄ from the Materials Project"]}}, "ground_state": {"method": "r²SCAN", "program": "our DFT code", "energy_above_hull_meV_per_atom": 0, "magnetic_order": "none"}, "notes_on_the_results": {"notes": ["Charges from +2 to −4 were calculated, in a supercell of 96 atoms whose images lie 11.1 Å apart. There, at one mean-value k-point, away from Γ, VASP relaxed 31 defect structures with PBEsol, and then, with r²SCAN, the best at each charge that the defect held. A relaxation stops, often at its first step in the second functional, once it is predicted to gain under 4 meV more in the first or 8 meV in the second, and that gain is counted. One that runs out of steps may have up to 50 meV left. The size correction (after Kumagai and Oba) uses a static permittivity of 11.6.", "Aligned by the mean electrostatic potential, HSE06's valence-band top lies 0.81 eV below r²SCAN's, and its conduction-band bottom 0.50 eV above r²SCAN's, whose gap is 5.94 eV with the supercell's settings. These values leave out spin–orbit coupling, which hardly changes the ground state's gap. Unless it is said below, a deep level stays put while those edges move, so its depth changes by that edge's shift.", "With r²SCAN, VASP also relaxed the states that are stable or nearly so in a larger supercell, of 252 atoms whose images lie 14.5 Å apart, and corrected them likewise. That changed their energies by +0.02 eV at +2, −0.02 eV at +1, +0.04 eV at 0, +0.18 eV at −1, +0.33 eV at −2 and +0.38 eV at −3. The results include those changes, while the structures and any other state's energy are the first cell's. Counting from the valence-band top, the first cell alone gave (+2/−2) at 5.32 eV. Not all of that is settled.", "At a charge of +2, it has 6 O at 1.90 to 2.11 Å. At a charge of −2, it has 6 O at 1.97 to 2.06 Å, and 2 Si atoms have moved 1.1 Å away from it.", "At a charge of 0 it or the atoms near it can rearrange, but the best such structure that was found misses being stable by 0.02 eV where it comes nearest: it has 5 O at 1.84 to 2.11 Å, and one Si atom has moved 1.2 Å away from it.", "From its element at 0 K, whatever else that would form, it costs 1.48 eV less.", "At a charge of −2 the defect has more electrons than its kind usually holds. The extra electrons may be trapped on the host's atoms beside it, and no run shows whether they would be lower if trapped far away.", "A charge more negative than 0 would be unusual for this defect, and isn't counted. Whether a charge more negative than +2 is stable isn't known, since that turns on an energy that this method can't give.", "These numbers aren't settled, and are only for information. With the Fermi level at the valence-band top, the formation energy came out at 0.64 eV at a charge of +1, 5.52 eV at 0, 11.64 eV at −1, 16.29 eV at −2, 24.01 eV at −3 and 32.70 eV at −4. Counted from the valence-band top, the runs put the level (+2/−2) at 5.40 eV.", "O₂ is taken as no richer than at 1000 K and 1 bar, and all else is at 0 K. With the Fermi level less than 2.65 eV above the valence-band top its energy is below zero, so it would form until it had pushed the Fermi level back.", "This defect has settled charges or levels only in r²SCAN, so no other functional confirms them.", "Across a series of dopants between the atoms in this crystal, r²SCAN, HSE06 and DD-RSH-CAM agree on the trend of the levels that all three give as values. Among 6 dopants, 15 pairs of those levels have the same charges and lie at least 5% of the gap apart in some functional, and all three put 15 of these pairs in the same order. That leaves out any level that one of them doesn't settle, on which they may agree less. On whether a dopant can turn positive, negative, both or neither anywhere in the gap, they agree for 5 of the 5 whose stable charges all three give."]}, "run_times": {"this_property": ["Our DFT code, r²SCAN single point (12 atoms, 4×4×4 k-mesh): 4 s on 4 vCPUs (AMD EPYC 9R45).", "Our DFT code, HSE06 single point with band energies (12 atoms, 45 k-points, bands at 6 k-points): 41 s on 16 vCPUs (AMD EPYC).", "Our DFT code, r²SCAN single point with band energies (12 atoms, 192 k-points, bands at 4 k-points): 10 s on 4 vCPUs (AMD EPYC).", "Our DFT code, r²SCAN DFPT Γ-point phonons, permittivity and Born charges with their ground state (12 atoms, 4×4×4 k-mesh, further k-points of its own for the field's response): 31 s on 4 vCPUs (AMD EPYC 9R45).", "pydefect, finite-size charge corrections, 36 runs: 1 to 4 s each on 4 vCPUs, summing to 80 s.", "Its runs, timed or not, include those on the perfect crystal, and any on an element, but not those behind its hull of competing phases."]}}